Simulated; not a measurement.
{"formula": "LaZnAl11O19", "space_group": "P6_3mc", "property": "refractive index and optical absorption", "method": {"name": "r²SCAN by independent particles, moved to HSE06's gap, without excitons, local fields, phonons or spin–orbit coupling", "program": "dft", "known_error": "In our tests on 54 crystals with direct gaps over 1.2 eV, it missed the refractive index measured below the gap by 3% on average, while Abbe numbers were about a quarter too high, and absorption near the edge was often only half the measured."}, "notes": ["r²SCAN misplaces the f levels of La, so the transitions from or to them are unreliable.", "The onsets share the error of HSE06's gap. In our tests on 19 crystals other than halides to which it gave over 6 eV, HSE06 missed the measured gap, mostly an edge of absorption, by 0.65 eV on average, and was usually too narrow.", "Coordinates of k are in the reciprocal axes of the conventional cell.", "The remaining notes are on the crystal's structure and ground state.", "The gap in r²SCAN is typically 20 to 30% too narrow, by our tests."], "values": {"refractive_index_at_long_wavelengths": 1.73, "electronic_permittivity": 3.0, "refractive_index_at_589_nm": 1.74, "refractive_index_at_589_nm_by_polarisation": {"across c": 1.75, "along c": 1.74}, "birefringence_at_long_wavelengths": 0.004, "birefringence_at_589_nm": 0.005, "abbe_number": 80, "onset_of_direct_absorption_at_1_per_μm_eV": 7.03, "onset_above_band_gap_eV": 0.19, "onset_of_direct_absorption_at_10_per_μm_eV": 7.41, "direct_absorption_at_589_nm_per_μm": 0, "efficiency_of_an_ideal_solar_cell_0.5_μm_thick_by_direct_absorption_percent": 0.0}, "structure": {"cell": {"a": 5.585, "c": 22.091}, "sites": [["La", "2b", "1/3", "2/3", 0.0003], ["Zn", "2b", "1/3", "2/3", 0.2751], ["Al", "2a", 0, 0, 0.2509], ["Al", "2a", 0, 0, 0.4853], ["Al", "2b", "1/3", "2/3", 0.4367], ["Al", "2b", "1/3", "2/3", 0.558], ["Al", "2b", "1/3", "2/3", 0.7233], ["Al", "6c", 0.1673, 0.8327, 0.8558], ["Al", "6c", 0.1682, 0.8318, 0.1406], ["O", "2a", 0, 0, 0.103], ["O", "2a", 0, 0, 0.4019], ["O", "2b", "1/3", "2/3", 0.1863], ["O", "2b", "1/3", "2/3", 0.805], ["O", "6c", 0.1474, 0.8526, 0.305], ["O", "6c", 0.1566, 0.8434, 0.6976], ["O", "6c", 0.1805, 0.8195, 0.4976], ["O", "6c", 0.4935, 0.5065, 0.8998], ["O", "6c", 0.4962, 0.5038, 0.0966]], "relaxed_in": "r²SCAN", "starting_structure": "a guess, made by putting other elements into another crystal's structure, and relaxing or resizing it with learned potentials"}, "ground_state": {"method": "r²SCAN", "program": "dft", "energy_above_hull_meV_per_atom": 0, "magnetic_order": "none"}, "notes_on_the_results": {"notes": ["Every transition is moved up by 1.89 eV, which makes the least direct gap 6.84 eV, as in HSE06. That is also its band gap.", "The transition across r²SCAN's least direct gap, at a point near k = (0.17, 0, 0), is forbidden or nearly so: its Kane energy 2|p|²/m is under 0.01 eV. The first transition at that point whose mean Kane energy is 1 eV or more lies 1.41 eV higher.", "The polarisations' onsets lie close together: their spread, from where one reaches 1 per μm to where all do, is 0.04 eV.", "Up to 14 eV, the mean ε₂, smoothed by 0.1 eV, has a peak of 2.8 at 9.8 eV."]}, "run_times": {"this_property": ["HSE06 single point with band energies (64 atoms, 16 k-points, bands at 6 k-points): 2.1 min on 16 vCPUs (AMD EPYC).", "r²SCAN single point with independent-particle optics (64 atoms, 50 k-points, 343 bands, k·p interpolation between the k-points): 79 s on 16 vCPUs (AMD EPYC).", "r²SCAN single point with independent-particle optics (64 atoms, 50 k-points, 1 k-point for the optics, 126 empty bands): 37 s on 16 vCPUs (AMD EPYC).", "Together these used 65 vCPU-minutes."]}}